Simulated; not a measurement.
{"formula": "AgBiTe2", "space_group": "Pnma", "property": "refractive index and optical absorption", "method": {"name": "r²SCAN with spin–orbit coupling, by independent particles, with the shift that would give HSE06's gap without the coupling, and without excitons, local fields or phonons", "program": "dft", "known_error": "In our tests it missed 15 measured gaps of compounds of Tl, Pb or Bi by 0.4 eV on average, mostly too low, and eight refractive indices were 4% too high."}, "notes": ["Each transition is smeared by 0.1 eV, which limits how well an onset is placed.", "The remaining notes are on the crystal's structure and ground state.", "The ground state's band edges weren't searched for again with spin–orbit coupling, so its gap with that may be too wide. The ground state's two gaps alone don't show whether spin–orbit coupling has inverted the bands.", "r²SCAN+rVV10 puts Cu's and Ag's filled d levels too high, so such a compound's gap is typically 0.6 to 1.1 eV too narrow, and can close.", "With spin–orbit coupling a gap in r²SCAN+rVV10 is usually too narrow, unless the bands are inverted, so it needn't be nearer the real one than the gap without."], "caution": "The crystal's structure or ground state is in some doubt; see the notes after the results.", "values": {"refractive_index_at_long_wavelengths": 4.55, "electronic_permittivity": 20.7, "refractive_index_at_589_nm": 4.43, "refractive_index_at_589_nm_by_polarisation": {"along a": 4.45, "along b": 3.95, "along c": 4.96}, "birefringence_at_long_wavelengths": 0.476, "birefringence_at_589_nm": 1.012, "abbe_number": null, "onset_of_direct_absorption_at_1_per_μm_eV": 0.76, "onset_above_band_gap_eV": 0.21, "onset_of_direct_absorption_at_10_per_μm_eV": 1.05, "direct_absorption_at_589_nm_per_μm": 64, "efficiency_of_an_ideal_solar_cell_0.5_μm_thick_by_direct_absorption_percent": 14.8}, "structure": {"cell": {"a": 7.463, "b": 4.492, "c": 15.37}, "sites": [["Ag", "4c", 0.253, 0.25, 0.2072], ["Bi", "4c", 0.25, 0.25, 0.9827], ["Te", "4c", 0.0943, 0.25, 0.6149], ["Te", "4c", 0.4098, 0.25, 0.3678]], "relaxed_in": "r²SCAN+rVV10", "starting_structure": "a calculated one from the Alexandria database"}, "ground_state": {"method": "r²SCAN+rVV10", "program": "dft", "energy_above_hull_meV_per_atom": 62, "magnetic_order": "none"}, "notes_on_the_results": {"notes": ["Every transition is moved up by 0.28 eV, which without the coupling would make the least direct gap 1.28 eV, as in HSE06. The coupling narrows r²SCAN's least direct gap by 0.52 eV, to 0.48 eV, which the shift makes 0.76 eV. It narrows r²SCAN's band gap by 0.49 eV, and the same change turns the 1.04 eV in HSE06 into 0.55 eV.", "Some polarisation reaches 1 per μm at 0.76 eV, and at 0.96 eV all of them do, a spread of 0.20 eV. By axis, it is first reached at 0.76 eV along a, 0.76 eV along b and 0.96 eV along c.", "Up to 8 eV, the mean ε₂, smoothed by 0.1 eV, has peaks of 25 at 2.1 eV and 5.2 at 6.8 eV.", "Light of 589 nm lies above the direct gap, so the index there is the real part of a complex one, which we haven't tested and which can change fast with the wavelength. The mean index doesn't rise from 656 nm to 486, where it is 4.97 and 3.54, so it has no Abbe number.", "Sunlight (AM1.5G) offers 64.8 mA/cm² above the band gap of 0.55 eV, of which a film 500 nm thick on a mirror, with no reflection at its front, absorbs 56.4 by direct transitions. With only the radiative loss of a perfect absorber with that gap, a film's efficiency would be 14.8%.", "Without the coupling, by the same functional and shift, absorption would reach 1 per μm at 1.38 eV, which is 0.34 eV above its band gap of 1.04 eV; the spread between polarisations would be 0.14 eV; at 589 nm the absorption would be 36 per μm and the index 5.55; a film's efficiency would be 23.3%.", "The remaining notes are on the crystal's structure and ground state.", "The crystal's relaxation moved far from the starting structure.", "Another structure of this formula, one from the Materials Project in space group R-3m, lies 49 meV per atom below the crystal."]}, "run_times": {"this_property": ["r²SCAN single point, 2 runs (16 atoms): 17 s (24 k-points) and 34 s (80 k-points) on 4 vCPUs (Intel Xeon).", "r²SCAN single point with band energies, 3 runs (16 atoms, 48 k-points): from 8 s (bands at 23 k-points) to 30 s (bands at 71 k-points) on 16 vCPUs, summing to 52 s.", "HSE06 single point with band energies (16 atoms, 30 k-points, bands at 9 k-points): 44 s on 32 vCPUs (Intel Xeon).", "HSE06 single point (16 atoms, 30 k-points): 38 s on 32 vCPUs (Intel Xeon).", "r²SCAN+SOC single point with band energies (16 atoms, 30 k-points, with a search for the band edges over many further k-points): 48 s on 16 vCPUs (Intel Xeon).", "r²SCAN+SOC ground state and band symmetries (16 atoms, 48 k-points): 5.2 min on 16 vCPUs (Intel Xeon).", "r²SCAN+SOC single point with independent-particle optics (16 atoms, 135 k-points, 1,080-point k-mesh for the optics, 442 bands): 38 min on 16 vCPUs (Intel Xeon).", "r²SCAN single point with independent-particle optics (16 atoms, 135 k-points, 1,080-point k-mesh for the optics, 221 bands): 89 s on 16 vCPUs (AMD EPYC).", "r²SCAN single point with independent-particle optics (16 atoms, 64 k-points, 221 bands, k·p interpolation between the k-points): 3.5 min on 4 vCPUs (Intel Xeon).", "Together these used 13 vCPU-hours."]}}